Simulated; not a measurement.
{"formula": "Mg2AuZn", "space_group": "P4/mmm", "property": "relaxed structure and formation energy", "method": {"name": "r²SCAN", "program": "dft", "known_error": "On alloys and other crystals with few anions or none in our tests, it missed measured formation enthalpies by 0.05 eV per atom and volumes by 1.5% on average. Its competing phases and elements may have used any of our builds. Put on one zero, their energies agreed within 0.13 meV per atom in nine of ten, but about one magnetic run in fifty ended in another state."}, "notes": ["A learned potential took the relaxation's first steps, and DFT finished it. No distortion of lower symmetry was looked for, except any that an order of spins or orbitals brings, so the crystal may be unstable against one.", "The values with spin–orbit coupling rest on a further run, with no atom moved. All the others leave it out.", "The hull is built from a list of measured and predicted phases of these elements, in the same method. Most of those were relaxed by a learned potential and then loosely by DFT, which in a few left the potential's cell as it was.", "In our tests the cohesive energies of 22 transition metals missed by 0.4 eV per atom on average, and a compound carries its elements' errors in proportion.", "The states at the Fermi level are averaged over about 0.1 eV.", "The formation energy is relative to hcp Mg, fcc Au and hcp Zn."], "values": {"formation_energy_eV_per_atom": -0.352, "energy_above_hull_meV_per_atom": 57, "cohesive_energy_eV_per_atom": 2.43, "band_gap_eV": 0.0, "states_at_fermi_level_per_eV_per_atom": 0.29, "unenhanced_sommerfeld_coefficient_mJ_per_K2_per_mol_of_atoms": 0.68, "density_g_per_cm3": 7.41, "volume_Å3_per_atom": 17.42, "magnetic_order": "none", "formation_energy_with_spin_orbit_eV_per_atom": -0.358, "band_gap_with_spin_orbit_eV": 0.0, "states_at_fermi_level_with_spin_orbit_per_eV_per_atom": 0.3, "dimensions_of_bonding": 3, "is_polar": false, "nearest_neighbours_Å": {"Mg–Au": 2.81, "Mg–Zn": 2.84}, "neighbours": {"Mg": "4 Au at 2.81 Å, 4 Zn at 2.84 Å and 6 Mg (1 at 3.12, 1 at 3.22 and 4 at 3.31 Å)", "Au": "8 Mg at 2.81 Å, 2 Zn at 3.17 Å and 4 Au at 3.31 Å", "Zn": "8 Mg at 2.84 Å, 2 Au at 3.17 Å and 4 Zn at 3.31 Å"}, "lowest_mixture_of_other_formulas": [{"formula": "Mg5Au3", "space_group": "I4/mcm", "share_of_atoms": 0.571, "formation_energy_eV_per_atom": -0.542, "structure_is_from": "Alexandria"}, {"formula": "MgZn2", "space_group": "P6_3/mmc", "share_of_atoms": 0.214, "formation_energy_eV_per_atom": -0.165, "structure_is_from": "the Materials Project"}, {"formula": "Mg2AuZn3", "space_group": "R-3m", "share_of_atoms": 0.214, "formation_energy_eV_per_atom": -0.299, "structure_is_by_analogy": true}], "energy_above_that_mixture_meV_per_atom": 57}, "structure": {"cell": {"a": 3.315, "c": 6.343}, "sites": [["Mg", "2g", 0, 0, 0.2458], ["Au", "1c", 0.5, 0.5, 0], ["Zn", "1d", 0.5, 0.5, 0.5]], "relaxed_in": "r²SCAN", "before_relaxation": {"source": "a calculated one from the Alexandria database", "space_group": "Pmmm", "cell": {"a": 3.255, "b": 3.492, "c": 6.334}, "sites": [["Mg", "2q", 0, 0, 0.2476], ["Au", "1f", 0.5, 0.5, 0], ["Zn", "1h", 0.5, 0.5, 0.5]]}}, "notes_on_the_results": {"notes": ["The crystal's relaxation began in space group Pmmm with 4 atoms in the primitive cell, and ended within 0.03 Å of the higher symmetry of space group P4/mmm.", "Another structure of this formula, one built by analogy with a form of Mg₂CuZn, in space group Cmcm, lies 51 meV per atom below the crystal. That structure has a formation energy of −0.404 eV per atom and 17.9 Å³ per atom, and is listed with 8 atoms in its primitive cell. On its own mesh of k-points, that structure's gap is zero in r²SCAN.", "No lower state came from starting with parallel spins."]}, "run_times": {"relaxation_and_ground_state": ["The learned potential PET-MAD, first guess at the structure, which DFT may not use (4 atoms): 17 s on 4 vCPUs (Intel Xeon).", "r²SCAN single point, 4 runs (4 atoms): from 8 s (448 k-points, light settings) to 12 s (448 k-points, spin-polarised, light settings) on 4 vCPUs (Intel Xeon), summing to 38 s.", "r²SCAN relaxation (4 atoms, 540 k-points, 10 steps): 30 s on 4 vCPUs (Intel Xeon).", "r²SCAN relaxation (4 atoms, 3,060 k-points, 9 steps): 16 s on 16 vCPUs (AMD EPYC).", "r²SCAN single point with band energies (4 atoms, 600 k-points, bands at 472 k-points): 19 s on 4 vCPUs (Intel Xeon).", "r²SCAN single point with density of states (4 atoms, 1,944 k-points): 36 s on 4 vCPUs (Intel Xeon).", "r²SCAN+SOC single point with density of states (4 atoms, 1,944 k-points): 25 s on 16 vCPUs (Intel Xeon).", "Together these used 20 vCPU-minutes."]}}